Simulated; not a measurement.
{"formula": "CuZn2MnS4", "space_group": "I-42m", "property": "magnetic ground state among collinear orders", "method": {"name": "r²SCAN", "program": "dft", "known_error": "On metals of V to Ni other than oxides and halides in our tests, it told rightly whether a magnet has a net moment or is an antiferromagnet in 82 of 96, made strong magnets' net moments 14% too large on average, and gave moments to 13 of 22 that have no magnetic order. Its competing phases and elements may have used any of our builds. Put on one zero, their energies agreed within 0.13 meV per atom in nine of ten, but about one magnetic run in fifty ended in another state."}, "notes": ["The moments are spins alone, and a site's is that within a sphere whose radius is about 0.4 of its atom's shortest bond.", "The polarisation is averaged over about 0.1 eV.", "Without a U, r²SCAN can turn an insulating sulfide or selenide with moments into a metal, as r²SCAN did GaV₄S₈ in our tests, though most such metals had no gap in HSE06 either.", "r²SCAN can give a metal moments that are too large, or that the real one lacks, and can choose the wrong order."], "caution": "Some of these results are doubtful; see the notes after them.", "structure": {"cell": {"a": 5.304, "c": 10.976}, "sites": [["Cu", "2a", 0, 0, 0], ["Zn", "4d", 0, 0.5, 0.25], ["Mn", "2b", 0, 0, 0.5], ["S", "8i", 0.2446, 0.2446, 0.1245]], "relaxed_in": "r²SCAN", "starting_structure": "a calculated one from the Alexandria database"}, "values": {"magnetic_order": "ferromagnetic", "kind_of_order_is_decided_in_this_method": true, "net_moment_μB_per_formula_unit": 4.0, "magnetisation_T": 0.3, "site_moments_μB": {"Cu": -0.23, "Mn": 3.93, "S": -0.05}, "spin_polarisation_at_fermi_level_percent": 100, "whole_band_gap_of_the_insulating_spin_eV": 2.39, "list_of_orders": [{"order": "parallel spins", "energy_meV_per_magnetic_atom": 0}, {"order": "spins opposed in all of the Mn–Mn pairs at 5.30 Å and half at 6.65 Å", "energy_meV_per_magnetic_atom": 50}, {"order": "spins opposed in none of the Mn–Mn pairs at 5.30 Å and all at 6.65 Å", "energy_meV_per_magnetic_atom": 51}, {"order": "spins opposed in 1/4 of the Mn–Mn pairs at 5.30 Å and 1/4 at 6.65 Å", "energy_meV_per_magnetic_atom": 69}]}, "ground_state": {"method": "r²SCAN", "program": "dft", "energy_above_hull_meV_per_atom": 37}, "notes_on_the_results": {"notes": ["By their coarse meshes of k-points, the list's energies can be several meV off.", "This is the lowest state found from seven collinear starts. The list's distances and energies, per Mn, are from rougher runs with fewer k-points, on the structure relaxed from parallel spins. With the two compared states relaxed and with the full k-points, the best other state lies 49 meV per Mn higher. The list leaves out further states, from +144 up.", "The Mn ions lie on a symmetry axis and, by a rough count from the net moment, may have their d level partly filled. Uniform strains that split it led to no clearly lower state, but no run started from a Jahn–Teller distortion that alternates from ion to ion. So r²SCAN could have missed a gap that needs such a distortion, or an order of the orbitals or charges.", "It is a half-metal, with its gap in the minority spin."]}}